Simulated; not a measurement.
{"formula": "Ra3HgTa2O9", "space_group": "P-3m1", "property": "refractive index and optical absorption", "method": {"name": "r²SCAN by independent particles, moved to HSE06's gap, without excitons, local fields, phonons or spin–orbit coupling", "program": "dft", "known_error": "In our tests on 54 crystals with direct gaps over 1.2 eV, it missed the refractive index measured below the gap by 3% on average, while Abbe numbers were about a quarter too high, and absorption near the edge was often only half the measured."}, "notes": ["If p, d or f levels of Hg form a band edge, spin–orbit coupling mixes them, which can brighten a weak or forbidden transition, though not one that parity forbids.", "The onsets share the error of HSE06's gap. In our tests on 35 oxides of early transition metals to which it gave over 4 eV, HSE06's gap was always wider than the measured one, mostly an edge of absorption, by 1.0 eV on average.", "The remaining notes are on the crystal's structure and ground state.", "Nearly all the compounds of Ra from which the hull is built are copies of like elements' compounds, so a missing competing phase is likelier than usual.", "In a wide-gap oxide of Ti, V, Nb, Ta, Mo or W, the gap in r²SCAN is typically 0 to 15% below the measured edge of absorption, by our tests."], "caution": "Some of these results are doubtful; see the notes after them.", "values": {"refractive_index_at_long_wavelengths": 2.1, "electronic_permittivity": 4.4, "refractive_index_at_589_nm": 2.14, "refractive_index_at_589_nm_by_polarisation": {"across c": 2.15, "along c": 2.14}, "birefringence_at_long_wavelengths": 0.011, "birefringence_at_589_nm": 0.011, "abbe_number": 33, "onset_of_direct_absorption_at_1_per_μm_eV": 4.99, "onset_above_band_gap_eV": 0.3, "onset_of_direct_absorption_at_10_per_μm_eV": 5.04, "direct_absorption_at_589_nm_per_μm": 0, "efficiency_of_an_ideal_solar_cell_0.5_μm_thick_by_direct_absorption_percent": 0.0}, "structure": {"cell": {"a": 5.981, "c": 7.423}, "sites": [["Ra", "1a", 0, 0, 0], ["Ra", "2d", "1/3", "2/3", 0.3379], ["Hg", "1b", 0, 0, 0.5], ["Ta", "2d", "1/3", "2/3", 0.8361], ["O", "3e", 0.5, 0, 0], ["O", "6i", 0.1795, 0.8205, 0.6923]], "relaxed_in": "r²SCAN", "starting_structure": "a guess, made by putting other elements into a known structure and scaling its cell"}, "ground_state": {"method": "r²SCAN", "program": "dft", "energy_above_hull_meV_per_atom": 0, "magnetic_order": "none"}, "notes_on_the_results": {"notes": ["Every transition is moved up by 1.06 eV, which makes the least direct gap 4.99 eV, as in HSE06. The band gap in HSE06 is 4.69 eV, and without phonons nothing is absorbed between the two.", "The transition across r²SCAN's least direct gap, at L, is forbidden or nearly so: its Kane energy 2|p|²/m is under 0.01 eV. The first transition at that point whose mean Kane energy is 1 eV or more lies 0.86 eV higher. But absorption is strong just above that gap, so the transition across the least direct gap doesn't describe the edge.", "Up to 12 eV, the mean ε₂, smoothed by 0.1 eV, has peaks of 7.0 at 6.7 eV and 4.1 at 9.9 eV.", "Spin–orbit coupling, which is left out, narrows the least direct gap by 0.21 eV, and may move the onsets by as much."]}, "run_times": {"this_property": ["HSE06 single point with band energies (15 atoms, 36 k-points, bands at 6 k-points): 54 s on 16 vCPUs (Intel Xeon).", "r²SCAN single point with independent-particle optics, 2 runs (15 atoms, 100 k-points): 27 s (1 k-point for the optics, 53 empty bands) and 19 min (74 empty bands, k·p interpolation between the k-points) on 4 vCPUs (Intel Xeon).", "Together these used 92 vCPU-minutes."]}}